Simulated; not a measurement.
{"formula": "Ni2AuZn8", "space_group": "C2/m", "property": "relaxed structure and formation energy", "method": {"name": "r²SCAN", "program": "dft", "known_error": "On alloys and other crystals with few anions or none in our tests, it missed measured formation enthalpies by 0.05 eV per atom and volumes by 1.5% on average. Its competing phases and elements may have used any of our builds. Put on one zero, their energies agreed within 0.13 meV per atom in nine of ten, but about one magnetic run in fifty ended in another state."}, "notes": ["A learned potential took the relaxation's first steps, and DFT finished it. No distortion of lower symmetry was looked for, except any that an order of spins or orbitals brings, so the crystal may be unstable against one.", "The values with spin–orbit coupling rest on a further run, with no atom moved. All the others leave it out.", "The hull is built from a list of measured and predicted phases of these elements, in the same method. Most of those were relaxed by a learned potential and then loosely by DFT, which in a few left the potential's cell as it was.", "In our tests the cohesive energies of 22 transition metals missed by 0.4 eV per atom on average, and a compound carries its elements' errors in proportion.", "The states at the Fermi level are averaged over about 0.1 eV.", "A label such as Zn1 counts that element's sites, in the structure's order.", "The formation energy is relative to ferromagnetic fcc Ni, fcc Au and hcp Zn.", "Our list of phases has no other structure of this formula, so none was compared."], "values": {"formation_energy_eV_per_atom": -0.163, "energy_above_hull_meV_per_atom": 40, "cohesive_energy_eV_per_atom": 2.39, "band_gap_eV": 0.0, "states_at_fermi_level_per_eV_per_atom": 0.29, "unenhanced_sommerfeld_coefficient_mJ_per_K2_per_mol_of_atoms": 0.68, "density_g_per_cm3": 9.44, "volume_Å3_per_atom": 13.39, "magnetic_order": "none", "formation_energy_with_spin_orbit_eV_per_atom": -0.168, "band_gap_with_spin_orbit_eV": 0.0, "states_at_fermi_level_with_spin_orbit_per_eV_per_atom": 0.29, "dimensions_of_bonding": 3, "is_polar": false, "nearest_neighbours_Å": {"Ni–Zn": 2.48, "Zn–Zn": 2.56, "Au–Zn": 2.72}, "neighbours": {"Ni": "10 Zn at 2.48 to 2.65 Å and 2 Ni at 2.81 Å [cuboctahedron]", "Au": "12 Zn (2 at 2.72, 6 at 2.75 and 4 at 2.76 Å) [cuboctahedron]", "Zn1": "3 Ni (2 at 2.48 and 1 at 2.58 Å), 8 Zn at 2.60 to 3.05 Å and 1 Au at 2.75 Å", "Zn2": "8 Zn at 2.56 to 2.76 Å, 3 Ni (1 at 2.59 and 2 at 2.65 Å) and 1 Au at 2.72 Å [cuboctahedron]", "Zn3": "3 Ni (2 at 2.51 and 1 at 2.53 Å), 7 Zn at 2.58 to 2.87 Å and 2 Au at 2.76 Å", "Zn4": "1 Ni at 2.57 Å, 9 Zn at 2.60 to 2.87 Å and 2 Au at 2.75 Å [cuboctahedron]"}, "shortest_distances_of_other_pairs_Å": {"Ni–Au": 3.68, "Au–Au": 3.75}, "lowest_mixture_of_other_formulas": [{"formula": "Ni16Zn53", "space_group": "Cmce", "share_of_atoms": 0.763, "formation_energy_eV_per_atom": -0.201, "structure_is_from": "the Materials Project"}, {"formula": "Au2Zn3", "space_group": "Cmcm", "share_of_atoms": 0.227, "formation_energy_eV_per_atom": -0.211, "structure_is_from": "Alexandria"}, {"formula": "NiZn", "space_group": "P4/mmm", "share_of_atoms": 0.01, "formation_energy_eV_per_atom": -0.254, "structure_is_from": "the Materials Project"}], "energy_above_that_mixture_meV_per_atom": 40}, "structure": {"cell": {"a": 13.548, "b": 3.751, "c": 6.104, "beta": 108.23}, "sites": [["Ni", "4i", 0.2754, 0, 0.3547], ["Au", "2a", 0, 0, 0], ["Zn", "4i", 0.1068, 0, 0.4653], ["Zn", "4i", 0.1851, 0, 0.9126], ["Zn", "4i", 0.3509, 0, 0.7896], ["Zn", "4i", 0.4516, 0, 0.2796]], "relaxed_in": "r²SCAN", "before_relaxation": {"source": "a calculated one from the Alexandria database", "space_group": "C2/m", "cell": {"a": 13.879, "b": 3.775, "c": 6.185, "beta": 107.54}, "sites": [["Ni", "4i", 0.2751, 0, 0.355], ["Au", "2a", 0, 0, 0], ["Zn", "4i", 0.107, 0, 0.4654], ["Zn", "4i", 0.1851, 0, 0.9124], ["Zn", "4i", 0.3511, 0, 0.7904], ["Zn", "4i", 0.4509, 0, 0.2794]]}}, "notes_on_the_results": {"notes": ["No lower state came from starting with parallel or opposed spins."]}, "run_times": {"relaxation_and_ground_state": ["The learned potential PET-OMat, first guess at the structure, which DFT may not use (11 atoms): 7 s on 4 vCPUs (AMD EPYC).", "r²SCAN single point, 4 runs (11 atoms): from 16 s (72 k-points, spin-polarised) to 20 s (240 k-points, light settings) on 4 vCPUs (AMD EPYC), summing to 72 s.", "r²SCAN single point, 9 runs: from 8 s (11 atoms, 240 k-points, spin-polarised, light settings) to 36 s (22 atoms, 120 k-points, spin-polarised, light settings) on 16 vCPUs (AMD EPYC), summing to 2.5 min.", "r²SCAN relaxation, 2 runs (11 atoms): 13 s (270 k-points, 6 steps) and 23 s (640 k-points, 5 steps) on 16 vCPUs (AMD EPYC).", "r²SCAN single point with band energies (11 atoms, 360 k-points, bands at 414 k-points): 16 s on 16 vCPUs (AMD EPYC).", "r²SCAN single point with density of states (11 atoms, 135 k-points, 1,080-point k-mesh for the density of states): 10 s on 16 vCPUs (AMD EPYC).", "r²SCAN+SOC single point with density of states (11 atoms, 135 k-points, 1,080-point k-mesh for the density of states): 41 s on 16 vCPUs (AMD EPYC).", "Together these used 74 vCPU-minutes."]}}